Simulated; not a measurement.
{"formula": "U2Ir2In", "space_group": "P4/mbm", "property": "altermagnetism and spin splitting", "method": {"name": "r²SCAN", "program": "dft", "known_error": "Its classing of a given order agreed with a second analysis for all 137 antiferromagnets in our tests, so it is as sure as the calculated order and structure."}, "notes": ["The values leave out spin–orbit coupling.", "The remaining notes are on the crystal's structure and ground state.", "A partly filled 5f shell has several states in r²SCAN, and a calculation can end in one that is up to 0.1 eV per atom above the lowest, with another gap and another ranking of the magnetic orders. In our tests, r²SCAN's volumes for metals with moments on uranium ran from 4% too small to 7% too large.", "The moments on uranium are the spins alone, without the orbital moment, which opposes the spin and is usually as large or larger. The real moments on uranium, and their order, may be quite different, and in many such metals they vanish.", "DFT can miss strong correlation in the 5f bands of uranium, so the real states at the Fermi level may be quite different.", "r²SCAN can give a metal moments that are too large, or that the real one lacks, and can choose the wrong order."], "caution": "The crystal's structure or ground state is in some doubt; see the notes after the results.", "values": {"is_altermagnet": false, "largest_spin_moment_within_a_sphere_μB": 1.78, "best_other_order_less_best_altermagnet_meV_per_magnetic_atom": -43}, "structure": {"cell": {"a": 7.664, "c": 3.604}, "sites": [["U", "4g", 0.1661, 0.6661, 0], ["Ir", "4h", 0.3619, 0.8619, 0.5], ["In", "2b", 0, 0, 0.5]], "relaxed_in": "r²SCAN", "starting_structure": "a calculated one from the Materials Project"}, "ground_state": {"method": "r²SCAN", "program": "dft", "energy_above_hull_meV_per_atom": 0, "magnetic_order": "antiferromagnetic", "kind_of_order_is_decided_in_this_method": false}, "notes_on_the_results": {"notes": ["In the calculated order, spins are opposed in all of the U–U pairs at 3.60 Å and in half at 4.04 Å. The real crystal's pattern can be another.", "It isn't an altermagnet, since a translation takes one spin's atoms to the other's, which makes the two spins' bands the same at every k-point. Of the orders that were searched, the best altermagnet lies 43 meV per U higher. That compares the best order of each sort on the structure and k-points of the search's rougher runs, and so leaves out what each gains by relaxing.", "The remaining notes are on the crystal's structure and ground state.", "The magnetic order is undecided, since the lowest states are too close to rank with confidence.", "In its magnetic order, a distortion shifts atoms by up to 0.01 Å, which is averaged out in the structure that is given."]}}